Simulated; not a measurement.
{"material": "amorphous SiO₂/largely crystalline HfO₂ with an oxide layer of 75% Sc and 25% La", "family": "dipole layers between amorphous silica and largely crystalline hafnia", "design": {"dopant": "La", "codopant": "Sc", "share": 75}, "added_cations_1e14_per_cm2": {"La": 1.81, "Sc": 5.44}, "method": "Learned potentials made this structure. NEP89 quenched the two films, and PET-MAD relaxed them, and then, with every mass set to 25 u, melted the middle of the stack at 5000 K, held it at 3200 K for 4.5 ps, cooled it to 1400 K in 9 ps and then to 100 K, and relaxed it. r²SCAN at 500 eV (PAW, Γ point, dipole correction) then relaxed it for up to 12 steps, towards 0.12 eV/Å. Atoms tagged 0 stayed where the potentials put them, and those tagged 2 moved as one body. The undoped stacks' and crystalline oxides' values were calculated beforehand in the DFT code, with the same PAW files. A threshold shift is the vacuum step of a blank, which is the same stack with a layer of HfO₂, less this stack's.", "check_against_measurements": "This method missed its check: for six elements, differences between mean shifts were 0.32 V off, where 0.25 was allowed and predicting no change gives 0.44. That supports a large change's direction, and not its size. The other quantities are unchecked. Measured with Sc alone, in other stacks: −0.05 V for a whole film of its oxide, with fixed charge taken out (Adachi et al., ECS Transactions 11(4), 157, 2007).", "limits": "There is no silicon channel, gate metal or fixed charge, and the layer was put at the interface by hand. The potentials have no explicit long-range electrostatics. PET-MAD's energies favour large dipoles more than r²SCAN's do, so it probably exaggerates differences between layers. The slab's free faces can set its gap. The melt's height is fixed by an assumed volume for each oxide, which the added thickness mostly repeats.", "note": "This is one small glass. Its step scatters from glass to glass by 0.6 to 1.2 V, depending on the layer, so only the mean of many is a prediction. A state's shares are as the DFT code divides it among the atoms, and another division would give other shares.", "zero_of_the_shifts": "The blank only adds HfO₂ to HfO₂, which should shift nothing, yet its vacuum step lies 0.26 ± 0.05 V from that of the stack with no layer, for an unknown cause. So the zero of these shifts is unsure by about that much, and those from the blank were mostly more negative than the measured ones.", "threshold_shift_of_all_cells_V": {"mean": -0.344, "standard_error": 0.061, "cells": 128, "mean_from_the_stack_with_no_layer": -0.079}, "r2SCAN": {"vacuum_step_hafnia_less_silica_eV": -1.659, "slab_gap_eV": 4.036, "highest_filled_state_shares": {"O": 0.95, "Si": 0.03, "Hf": 0.0, "Sc": 0.02, "La": 0.0}, "lowest_empty_state_shares": {"O": 0.4, "Si": 0.0, "Hf": 0.6, "Sc": 0.01, "La": 0.0}, "threshold_shift_V": 0.514, "largest_force_left_eV_per_angstrom": 0.11, "dopants": {"La": {"effective_coordination_number": 5.2, "oxygen_bond_angstrom": 2.416, "share_of_its_oxygens_on_Si": 0.5, "share_of_its_oxygens_on_Hf": 0.6}, "Sc": {"effective_coordination_number": 4.55, "oxygen_bond_angstrom": 2.058, "share_of_its_oxygens_on_Si": 0.43, "share_of_its_oxygens_on_Hf": 0.57}}, "Si_O_Si_bridges": 39, "oxygens_on_one_Si": 18, "O_O_bonds": 0}, "structure_from_the_learned_potentials": {"cell_angstrom": [10.5, 10.5, 29.0], "elements": "O O O O O O O O O Si O O Si Si O Si Si Si O O O O O O O Si O O O O O Si O O O O O O O O O O Si Si Si O Si O O O Si O O O Si Si O O Si Si Si O Si O Si Si O O Si O Si Si O Hf O O Hf Hf Hf O O Hf Hf O O O O Hf O O O O Hf Hf Hf Hf Hf O O O O Hf Hf O O O Hf O Hf O O O Hf Hf O O Hf O O Hf O Hf O O O Hf Hf O O O O O O Hf O O O O O O O O O O O Sc O Sc O O O O O Sc La O O La Sc Sc O Sc O O", "tags": "01101110110101000101001000100111001000011100110111111101000100000100111121112212122111121122111111222112222212221121222222121221111122122212111111111111111111111111", "positions_angstrom": [[2.528, 2.356, 7.867], [3.514, 0.254, 12.56], [7.051, 10.396, 12.035], [9.384, 2.866, 5.594], [2.842, 2.795, 12.408], [3.438, 6.462, 15.441], [9.245, 10.478, 13.748], [5.701, 1.542, 8.252], [4.251, 1.843, 10.432], [2.414, 8.384, 9.752], [9.777, 0.232, 5.864], [2.618, 7.71, 11.174], [1.121, 2.605, 8.641], [9.542, 0.945, 12.488], [4.651, 5.591, 5.324], [5.046, 5.304, 8.478], [5.757, 1.38, 6.639], [9.832, 9.645, 9.894], [10.267, 6.33, 7.679], [0.656, 4.22, 12.238], [6.161, 8.542, 7.982], [0.676, 4.146, 8.484], [5.008, 4.821, 18.323], [8.3, 8.687, 6.312], [2.06, 7.514, 8.465], [2.782, 2.344, 6.248], [0.472, 1.69, 12.733], [6.246, 7.569, 5.539], [6.214, 5.723, 7.446], [8.711, 8.652, 10.513], [0.948, 9.254, 10.108], [3.548, 4.053, 18.074], [2.756, 3.814, 5.56], [6.211, 10.37, 6.165], [6.858, 2.088, 10.432], [10.495, 1.789, 7.799], [9.468, 9.701, 8.318], [2.093, 6.323, 6.155], [4.251, 1.66, 6.026], [3.832, 9.09, 9.303], [1.248, 2.338, 10.247], [6.085, 8.51, 10.59], [6.706, 8.83, 6.485], [8.045, 3.649, 6.18], [4.015, 1.669, 12.043], [8.697, 5.642, 14.62], [3.29, 5.213, 6.143], [7.626, 8.033, 12.798], [9.674, 0.403, 10.934], [4.813, 6.641, 9.35], [6.903, 1.536, 11.938], [5.434, 4.007, 9.358], [8.322, 2.073, 12.551], [3.475, 3.63, 16.535], [1.117, 7.121, 7.194], [7.312, 4.92, 15.082], [1.428, 1.684, 5.599], [7.371, 4.934, 5.352], [9.78, 4.975, 8.446], [1.291, 2.808, 11.824], [6.162, 5.963, 5.841], [6.855, 2.518, 6.204], [9.676, 9.382, 6.747], [8.59, 4.231, 7.62], [10.389, 1.69, 6.168], [5.228, 8.217, 9.272], [3.717, 4.89, 7.673], [0.492, 8.458, 6.502], [7.383, 8.847, 11.46], [9.368, 5.306, 9.986], [5.512, 2.406, 9.583], [5.697, 1.031, 16.495], [3.627, 9.004, 23.676], [0.094, 4.198, 18.037], [0.706, 6.137, 15.874], [9.11, 5.604, 17.862], [1.878, 2.603, 23.246], [1.879, 7.852, 23.243], [5.381, 7.002, 15.575], [7.13, 6.563, 23.612], [2.093, 8.817, 14.061], [3.628, 5.188, 22.145], [5.379, 7.851, 23.244], [0.1, 0.21, 20.032], [5.328, 10.486, 17.841], [3.575, 5.497, 20.147], [9.213, 0.374, 17.863], [0.132, 10.438, 22.145], [1.87, 0.051, 18.118], [1.898, 7.926, 17.943], [0.126, 3.754, 23.669], [5.377, 9.318, 21.856], [1.903, 1.403, 19.586], [5.549, 1.408, 19.498], [0.103, 9.326, 18.237], [1.859, 7.833, 15.802], [7.053, 4.124, 18.152], [7.164, 5.369, 19.819], [0.129, 6.564, 23.612], [3.63, 1.314, 23.618], [1.879, 4.068, 21.854], [5.278, 6.626, 19.503], [3.568, 9.293, 18.236], [8.881, 9.322, 21.852], [1.881, 1.341, 21.664], [8.882, 6.593, 21.658], [8.878, 2.601, 23.239], [0.129, 9.006, 23.67], [8.886, 1.537, 19.482], [7.126, 3.752, 23.665], [5.375, 1.339, 21.658], [7.13, 1.312, 23.609], [8.87, 6.83, 19.55], [1.9, 6.626, 19.586], [5.378, 6.59, 21.66], [5.969, 2.305, 17.523], [5.377, 2.602, 23.239], [8.878, 4.071, 21.851], [8.884, 1.342, 21.656], [0.128, 5.187, 22.144], [1.881, 6.59, 21.66], [7.129, 10.436, 22.143], [3.384, 9.152, 16.26], [3.629, 3.755, 23.671], [3.673, 7.934, 19.723], [7.128, 5.188, 22.144], [3.629, 10.437, 22.149], [0.131, 5.409, 19.96], [0.345, 2.667, 19.35], [7.437, 8.054, 15.89], [5.262, 7.726, 17.647], [3.722, 0.234, 19.963], [1.881, 9.316, 21.852], [8.88, 7.854, 23.24], [7.161, 0.197, 19.866], [3.628, 6.563, 23.616], [0.129, 1.313, 23.616], [5.376, 4.069, 21.849], [6.986, 7.852, 19.59], [7.129, 9.004, 23.669], [3.492, 2.712, 19.068], [0.147, 7.937, 19.761], [2.102, 4.945, 18.222], [7.048, 2.726, 19.775], [8.78, 3.014, 17.956], [1.28, 8.524, 12.32], [5.526, 1.985, 12.678], [3.838, 9.949, 14.401], [7.548, 3.34, 15.32], [0.449, 3.285, 16.306], [6.836, 5.507, 16.6], [7.07, 0.362, 15.905], [0.062, 7.111, 12.524], [9.28, 6.936, 16.141], [2.121, 4.433, 15.017], [6.025, 5.561, 14.308], [5.384, 8.678, 14.413], [9.122, 1.761, 15.779], [7.024, 8.94, 17.875], [7.375, 9.279, 14.333], [0.055, 8.734, 16.227], [9.695, 5.568, 11.954], [4.534, 1.044, 15.43], [8.88, 8.173, 18.011]]}, "structure_after_r2SCAN": {"cell_angstrom": [10.5, 10.5, 29.0], "elements": "O O O O O O O O O Si O O Si Si O Si Si Si O O O O O O O Si O O O O O Si O O O O O O O O O O Si Si Si O Si O O O Si O O O Si Si O O Si Si Si O Si O Si Si O O Si O Si Si O Hf O O Hf Hf Hf O O Hf Hf O O O O Hf O O O O Hf Hf Hf Hf Hf O O O O Hf Hf O O O Hf O Hf O O O Hf Hf O O Hf O O Hf O Hf O O O Hf Hf O O O O O O Hf O O O O O O O O O O O Sc O Sc O O O O O Sc La O O La Sc Sc O Sc O O", "tags": "01101110110101000101001000100111001000011100110111111101000100000100111121112212122111121122111111222112222212221121222222121221111122122212111111111111111111111111", "positions_angstrom": [[2.528, 2.356, 7.867], [3.554, 0.017, 12.342], [7.232, 10.114, 11.962], [9.384, 2.866, 5.594], [2.922, 2.599, 12.4], [3.8, 5.861, 15.027], [9.746, 10.012, 13.232], [5.701, 1.542, 8.252], [4.315, 1.836, 10.406], [2.409, 8.363, 9.781], [9.777, 0.232, 5.864], [2.403, 7.629, 11.176], [1.121, 2.605, 8.641], [9.695, 0.796, 12.254], [4.651, 5.591, 5.324], [5.046, 5.304, 8.478], [5.757, 1.38, 6.639], [9.98, 9.699, 9.811], [10.267, 6.33, 7.679], [0.825, 4.188, 12.196], [6.161, 8.542, 7.982], [0.676, 4.146, 8.484], [5.497, 4.167, 17.794], [8.3, 8.687, 6.312], [2.06, 7.514, 8.465], [2.782, 2.344, 6.248], [0.52, 1.65, 12.641], [6.246, 7.569, 5.539], [6.214, 5.723, 7.446], [9.019, 8.601, 10.496], [1.075, 9.409, 10.033], [4.03, 3.38, 17.647], [2.756, 3.814, 5.56], [6.211, 10.37, 6.165], [6.917, 1.962, 10.475], [10.495, 1.789, 7.799], [9.468, 9.701, 8.318], [2.093, 6.323, 6.155], [4.251, 1.66, 6.026], [3.872, 9.036, 9.414], [1.327, 2.29, 10.217], [6.262, 8.356, 10.48], [6.706, 8.83, 6.485], [8.045, 3.649, 6.18], [4.08, 1.46, 11.964], [8.939, 5.161, 14.092], [3.29, 5.213, 6.143], [7.901, 7.594, 12.477], [9.677, 0.553, 10.655], [4.784, 6.613, 9.363], [6.982, 1.256, 11.929], [5.504, 3.997, 9.348], [8.388, 1.736, 12.647], [3.944, 2.921, 16.122], [1.117, 7.121, 7.194], [7.593, 4.568, 14.791], [1.428, 1.684, 5.599], [7.371, 4.934, 5.352], [9.78, 4.975, 8.446], [1.376, 2.765, 11.766], [6.162, 5.963, 5.841], [6.855, 2.518, 6.204], [9.676, 9.382, 6.747], [8.59, 4.231, 7.62], [10.389, 1.69, 6.168], [5.247, 8.166, 9.264], [3.717, 4.89, 7.673], [0.492, 8.458, 6.502], [7.6, 8.597, 11.29], [9.398, 5.276, 10.007], [5.598, 2.396, 9.596], [6.053, 0.461, 16.052], [4.116, 8.235, 23.188], [0.553, 3.52, 17.609], [1.063, 5.554, 15.47], [9.566, 4.89, 17.376], [2.366, 1.834, 22.758], [2.367, 7.083, 22.755], [5.658, 6.67, 15.26], [7.618, 5.794, 23.124], [2.366, 8.514, 13.871], [4.116, 4.419, 21.657], [5.867, 7.082, 22.756], [0.585, -0.525, 19.546], [5.834, 9.853, 17.353], [4.066, 4.715, 19.643], [9.601, -0.326, 17.398], [0.62, 9.67, 21.657], [2.356, -0.642, 17.622], [2.363, 7.279, 17.496], [0.614, 2.985, 23.181], [5.865, 8.55, 21.368], [2.404, 0.688, 19.096], [6.029, 0.749, 19.025], [0.572, 8.631, 17.841], [2.253, 7.215, 15.391], [7.523, 3.473, 17.515], [7.644, 4.646, 19.329], [0.617, 5.795, 23.124], [4.118, 0.545, 23.13], [2.367, 3.299, 21.366], [5.789, 5.892, 19.05], [4.073, 8.567, 17.814], [9.369, 8.554, 21.364], [2.369, 0.572, 21.176], [9.37, 5.824, 21.17], [9.366, 1.832, 22.751], [0.618, 8.237, 23.182], [9.358, 0.848, 19.015], [7.614, 2.983, 23.177], [5.863, 0.57, 21.17], [7.618, 0.544, 23.121], [9.335, 6.064, 19.086], [2.389, 5.925, 19.113], [5.866, 5.822, 21.172], [6.364, 1.696, 17.097], [5.865, 1.833, 22.751], [9.366, 3.302, 21.363], [9.372, 0.574, 21.168], [0.616, 4.418, 21.656], [2.369, 5.821, 21.172], [7.617, 9.667, 21.655], [4.018, 8.312, 15.816], [4.117, 2.986, 23.184], [4.112, 7.188, 19.305], [7.616, 4.419, 21.656], [4.117, 9.668, 21.661], [0.604, 4.658, 19.49], [0.845, 1.928, 18.858], [7.831, 7.709, 15.589], [5.72, 7.167, 17.355], [4.21, -0.5, 19.478], [2.37, 8.547, 21.364], [9.368, 7.085, 22.752], [7.624, -0.554, 19.364], [4.116, 5.794, 23.128], [0.617, 0.544, 23.128], [5.864, 3.3, 21.361], [7.485, 7.128, 19.238], [7.617, 8.235, 23.181], [3.978, 2.027, 18.641], [0.646, 7.184, 19.316], [2.572, 4.273, 17.734], [7.545, 2.007, 19.279], [9.272, 2.327, 17.54], [1.104, 8.504, 12.4], [5.587, 1.656, 12.66], [4.16, 9.445, 13.991], [7.879, 3.057, 15.362], [0.866, 2.639, 15.855], [7.312, 5.274, 16.283], [7.416, 0.054, 15.265], [0.134, 6.979, 12.892], [9.682, 6.41, 15.713], [2.589, 3.865, 14.66], [6.277, 5.12, 14.047], [5.777, 8.239, 13.974], [9.551, 1.255, 15.396], [7.547, 8.368, 17.663], [7.727, 8.848, 14.035], [0.451, 8.122, 15.842], [9.746, 5.525, 12.06], [4.772, 0.432, 15.143], [9.353, 7.468, 17.629]]}, "run_times": ["melt and quench of 2 cells with the learned potential PET-MAD, 64 runs (164 atoms): 1,986 to 5,424 s each on 4 vCPUs (AMD EPYC, Intel Xeon).", "r²SCAN relaxation, 128 runs (164 atoms): 110 to 802 s each on 16 vCPUs (AMD EPYC, Intel Xeon).", "HSE06 single point, 4 runs (164 atoms): 373 to 626 s each on 16 vCPUs (AMD EPYC, Intel Xeon)."]}